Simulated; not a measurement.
{"formula": "HfPd2Zn2", "space_group": "C2/c", "property": "plasma frequency and Fermi velocity", "method": {"name": "r²SCAN", "program": "The DFT code and BoltzTraP2 26.3.1", "known_error": "In our tests on 28 metals, its plasma frequencies missed the measured ones by 13% in the median and were mostly too high, most of all in the magnets Fe and FeSn, at 1.7 and 2.6 times the measured."}, "notes": ["BoltzTraP2 interpolated the bands from 396 irreducible k-points. The sums over the Fermi surface are at 300 K, without spin–orbit coupling. The plasma frequency is Drude's, unscreened. All electrons are taken to have one mean free path λ, which isn't calculated. Correlations that make electrons heavier are left out."], "structure": {"cell": {"a": 9.956, "b": 4.72, "c": 7.099, "beta": 111.49}, "sites": [["Hf", "4e", 0, 0.1667, 0.25], ["Pd", "8f", 0.1045, 0.3287, 0.9564], ["Zn", "8f", 0.2022, 0.1867, 0.6573]], "relaxed_in": "r²SCAN", "starting_structure": "a calculated one from the Alexandria database"}, "values": {"plasma_frequency_eV": 3.15, "rms_fermi_velocity_1e5_m_per_s": 4.11, "resistivity_times_mean_free_path_1e-16_ohm_m2": 22.0, "lowest_plasma_frequency_eV": 2.81, "highest_plasma_frequency_eV": 3.36, "resistivity_times_mean_free_path_along_best_axis_1e-16_ohm_m2": 19.6, "resistivity_times_mean_free_path_along_worst_axis_1e-16_ohm_m2": 26.1}, "ground_state": {"method": "r²SCAN", "program": "dft", "energy_above_hull_meV_per_atom": 63, "magnetic_order": "none"}, "notes_on_the_results": {"notes": ["The plasma frequency is 3.36 eV at 4° from a, 3.25 along b and 2.81 at 4° from the normal to the ab plane, with a root mean square of 3.15. On their own k-mesh, these sums have 0.35 states per eV and atom at the Fermi level.", "The resistivity times λ is 19.6 × 10⁻¹⁶ Ω m² at 5° from a, 21.2 along b and 26.1 at 5° from the normal to the ab plane, with a harmonic mean of 22.0."]}, "run_times": {"this_property": ["r²SCAN single point with band energies, 3 runs (10 atoms, 288 k-points): from 19 s (bands at 320 k-points) to 21 s (bands at 396 k-points) on 16 vCPUs, summing to 61 s.", "BoltzTraP2, band interpolation and Boltzmann transport, 2 runs (10 atoms, 5 bands): 4 s (137 irreducible k-points) and 5 s (396 irreducible k-points) on 4 vCPUs (Intel Xeon).", "Together these used 17 vCPU-minutes."]}}